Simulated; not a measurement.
{"formula": "TlRuCl6", "space_group": "C2/c", "property": "Mössbauer parameters", "of": {"nucleus": "99Ru"}, "method": {"name": "r²SCAN+rVV10", "program": "dft", "known_error": "In our tests its isomer shifts missed 11 measured ones by 0.06 mm/s on average, of a range of 1.9."}, "notes": ["The parameters are for atoms at rest. Velocities are for the γ ray of 89.4 keV. The coupling is eQVzz, for the excited level's tabulated quadrupole moment Q of +231 mb (Stone, IAEA, INDC(NDS)-0833, 2021).", "The hyperfine field rests on the calculated magnetic order, leaves out its orbital and dipolar parts, which can be as large, and isn't given as a value. In our tests on two oxides, with parallel spins, it was 0.9 and 2.9 times the measured one.", "The isomer shift is against Ru metal, from the density at the nucleus by a straight line that is fitted to the measured shifts of 11 sites. Four of those are complex ions, which we calculated in salts of our own choice. We haven't compared this nucleus's calculated couplings with measured ones.", "Spin–orbit coupling is left out, which can move the gradients at and beside Tl. In our tests it moved some heavy elements' by next to nothing, and Bi's in Bi₂Se₃ by over half.", "The gradients are those of the magnetic state, whose order, uneven filling of the orbitals or slight distortion can give a site a gradient or an asymmetry that the structure's symmetry forbids.", "The gradient at Ru depends on how its open d shell is filled, which spin–orbit coupling, left out here, can change. In our tests on four salts of Fe with nearly degenerate d orbitals, the splittings were mostly 1.6 to 3 times too large.", "The remaining notes are on the crystal's structure and ground state.", "Without a U, the gap in r²SCAN+rVV10 of a compound with moments on an open d shell can be several times too narrow.", "The magnetic orders were compared without spin–orbit coupling, which is strong on Ru, and can change which is lowest.", "r²SCAN+rVV10 can choose the wrong magnetic order, or give one to a crystal that really has none."], "caution": "The crystal's structure or ground state is in some doubt; see the notes after the results.", "structure": {"cell": {"a": 9.68, "b": 8.105, "c": 10.51, "beta": 93.48}, "sites": [["Tl", "4e", 0, 0.5132, 0.25], ["Ru", "4c", 0.25, 0.25, 0], ["Cl", "8f", 0.0332, 0.1748, 0.9207], ["Cl", "8f", 0.1862, 0.2082, 0.2065], ["Cl", "8f", 0.1827, 0.4766, 0.5067]], "relaxed_in": "r²SCAN+rVV10", "starting_structure": "a calculated one from the Alexandria database"}, "values": {"sites": {"Ru": {"isomer_shift_mm_per_s": -0.21, "quadrupole_coupling_mm_per_s": -0.26, "Vzz_1e21_V_per_m2": -3.42, "asymmetry": 0.3, "Vzz_axis": "at 58° to its shortest bond (to Cl)", "contact_hyperfine_field_T": null}}}, "ground_state": {"method": "r²SCAN+rVV10", "program": "dft", "energy_above_hull_meV_per_atom": 22, "magnetic_order": "antiferromagnetic"}, "notes_on_the_results": {"notes": ["At Ru the calculation gives a contact hyperfine field of size 37.6 T.", "By Löwdin's projections, Ru's d orbitals hold 6.46 electrons, and dxy + dx²−y² − (dxz + dyz)/2 − dz² is −0.11, with z along the axis of Vzz. These counts move charge from anions to cations, so they compare only between sites with like neighbours, and to about 0.03 electron. A positive imbalance makes Vzz more positive, but uneven p orbitals, which aren't counted, often outweigh it.", "The remaining notes are on the crystal's structure and ground state.", "The ground state's band edges weren't searched for again with spin–orbit coupling, so its gap with that may be too wide."]}, "run_times": {"this_property": ["r²SCAN+rVV10 single point with electric field gradients (32 atoms, 48 k-points, spin-polarised): 67 s on 16 vCPUs (Intel Xeon).", "r²SCAN+rVV10 single point (32 atoms, 48 k-points, spin-polarised): 80 s on 16 vCPUs (Intel Xeon).", "Together these used 39 vCPU-minutes."]}}